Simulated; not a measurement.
{"formula": "In5Sn2Bi4", "space_group": "P2/m", "property": "plasma frequency and Fermi velocity", "method": {"name": "r²SCAN+rVV10", "program": "The DFT code and BoltzTraP2 26.3.1", "known_error": "In our tests on 28 metals, its plasma frequencies missed the measured ones by 13% in the median and were mostly too high, most of all in the magnets Fe and FeSn, at 1.7 and 2.6 times the measured."}, "notes": ["BoltzTraP2 interpolated the bands from 1271 irreducible k-points. The sums over the Fermi surface are at 300 K, without spin–orbit coupling. The plasma frequency is Drude's, unscreened. All electrons are taken to have one mean free path λ, which isn't calculated. Correlations that make electrons heavier are left out."], "caution": "The crystal's structure or ground state is in some doubt; see the notes after the results.", "values": {"plasma_frequency_eV": 4.88, "rms_fermi_velocity_1e5_m_per_s": 8.5, "resistivity_times_mean_free_path_1e-16_ohm_m2": 19.6, "lowest_plasma_frequency_eV": 3.45, "highest_plasma_frequency_eV": 5.97, "resistivity_times_mean_free_path_along_best_axis_1e-16_ohm_m2": 13.2, "resistivity_times_mean_free_path_along_worst_axis_1e-16_ohm_m2": 36.7}, "structure": {"cell": {"a": 8.941, "b": 3.288, "c": 11.227, "beta": 93.04}, "sites": [["In", "1a", 0, 0, 0], ["In", "2m", 0.094, 0, 0.2553], ["In", "2m", 0.3719, 0, 0.7781], ["Sn", "2m", 0.3903, 0, 0.3913], ["Bi", "2n", 0.1372, 0.5, 0.5988], ["Bi", "2n", 0.3209, 0.5, 0.0111]], "relaxed_in": "r²SCAN+rVV10", "starting_structure": "a calculated one from the Alexandria database"}, "ground_state": {"method": "r²SCAN+rVV10", "program": "dft", "energy_above_hull_meV_per_atom": 112, "magnetic_order": "none"}, "notes_on_the_results": {"notes": ["The plasma frequency is 5.97 eV along b, 4.90 at 8° from the normal to the bc plane and 3.45 at 8° from c, with a root mean square of 4.88. On their own k-mesh, these sums have 0.38 states per eV and atom at the Fermi level.", "The resistivity times λ is 13.2 × 10⁻¹⁶ Ω m² along b, 19.8 at 13° from the normal to the bc plane and 36.7 at 13° from c, with a harmonic mean of 19.6.", "The remaining notes are on the crystal's structure and ground state.", "The crystal's relaxation moved far from the starting structure."]}, "run_times": {"this_property": ["r²SCAN+rVV10 single point with band energies, 7 runs (11 atoms, 144 k-points): from 9 s (bands at 176 k-points) to 48 s (bands at 1,271 k-points) on 16 vCPUs, summing to 3.1 min.", "BoltzTraP2, band interpolation and Boltzmann transport, 4 runs (11 atoms, 10 bands): from 11 s (72 irreducible k-points) to 23 s (1,271 irreducible k-points) on 4 vCPUs (AMD EPYC), summing to 62 s.", "Together these used 53 vCPU-minutes."]}}